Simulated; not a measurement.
{"formula": "CaZn2", "space_group": "P6_3/mmc", "property": "phonon-limited electrical resistivity", "method": {"name": "Harmonic phonons and their coupling to the electrons by linear response in r²SCAN, without spin–orbit coupling, and then the Boltzmann equation, whose result our own script scales to the converged plasma energy", "program": "dft", "known_error": "In our tests it gave 0.35 to 1.6 times the measured resistivities of 37 compounds, and typically 0.85 times."}, "notes": ["The mesh of phonons stands for a supercell 11 Å wide. The electrons' smearing of 0.4 eV, with which the phonons were calculated, can hide a weak charge-density wave. For the sums over the Fermi surface, the phonons and their coupling were interpolated onto a much denser mesh.", "The resistivity that is given without an axis is the inverse of the conductivity's mean over directions, the mean free path is a mean too, and the plasma energy a root mean square.", "In our tests on 20 superconductors, λ in r²SCAN was typically 1.5 times the value inferred from experiment.", "The remaining notes are on the crystal's structure and ground state.", "A real form can lie above another if it is made at high pressure or temperature. DFT can also misrank two forms, as r²SCAN puts rutile above anatase, and hcp Co above bcc."], "caution": "Some of these results are doubtful; see the notes after them.", "structure": {"cell": {"a": 5.534, "c": 8.808}, "sites": [["Ca", "4f", "1/3", "2/3", 0.0577], ["Zn", "2a", 0, 0, 0], ["Zn", "6h", 0.8351, 0.6702, 0.25]], "relaxed_in": "r²SCAN", "starting_structure": "a calculated one from the Materials Project"}, "values": {"resistivity_300K_microohm_cm": 23, "resistivity_by_axis_300K_microohm_cm": {"a": 24, "c": 22}, "resistivity_rise_300K_percent_per_K": 0.35, "resistivity_77K_microohm_cm": 4.3, "resistivity_of_8nm_wire_along_best_of_three_axes_300K_microohm_cm": 33, "current_weighted_mean_free_path_300K_nm": 6.9, "drude_lifetime_300K_fs": 9.5, "electronic_thermal_conductivity_by_wiedemann_franz_300K_W_per_m_K": 31, "plasma_energy_eV": 4.7, "plasma_energy_by_axis_eV": {"a": 4.7, "c": 4.7}, "root_mean_square_fermi_speed_1e6_m_per_s": 0.64, "states_of_both_spins_at_fermi_level_per_eV_per_atom": 0.4, "electron_phonon_coupling_lambda": 0.42, "transport_electron_phonon_coupling": 0.43, "phonon_energy_below_which_half_of_the_transport_coupling_lies_meV": 13, "phonon_energy_below_which_half_of_the_resistivity_at_77K_lies_meV": 13}, "ground_state": {"method": "r²SCAN", "program": "dft", "energy_above_hull_meV_per_atom": 21, "magnetic_order": "none"}, "notes_on_the_results": {"notes": ["The density of states is averaged over much less than 0.1 eV, and a mean over that range differs from it.", "In μΩ cm, the resistivity is 1207 times the transport coupling, λ_tr, over the square of the plasma energy in eV, times 0.97 for how fully 300 K excites the phonons, and times 1.01 for the rest: the current favours the states that scatter least, and the bands change within kT of the Fermi level. The rise with temperature and the value at 77 K are by Ziman's formula, which at 77 K lay 10 to 80% above the full Boltzmann equation in our tests.", "The wire is a square one along c, the best of three directions at right angles, whose walls scatter every electron diffusely. Wires in other directions may differ: in our two tests on cubic metals, they gave up to 7% more in NiAl, and about twice as much in ReO₃.", "The mean free path isn't scaled to the converged plasma energy, and its convergence with the mesh for the Fermi surface wasn't checked. With an eighth of the points on the mesh for the Fermi surface, the resistivity comes out 3% lower, and changes by up to 4% along single directions, and the wire's differs by under 1%. The full mesh's density of states is within 3% of the converged one. The phonons' own mesh wasn't refined.", "The remaining notes are on the crystal's structure and ground state.", "The crystal lies 21 meV per atom above another structure of this formula, one from the Materials Project in space group Imma."]}, "run_times": {"this_property": ["r²SCAN single point, 2 runs (12 atoms): 8 s (48 k-points) and 28 s (486 k-points) on 4 vCPUs (Intel Xeon).", "r²SCAN relaxation, 2 runs (12 atoms, 4 steps): 5 s (245 k-points) and 7 s (486 k-points) on 16 vCPUs (AMD EPYC).", "r²SCAN DFPT electron–phonon coupling with its ground state, Boltzmann resistivity and Eliashberg equations (12 atoms, 6×6×6 k-mesh, 2×2×2 q-mesh, 16×16×16 fine k- and q-mesh): 23 min on 60 vCPUs (Intel Xeon).", "Together these used 23 vCPU-hours."]}}